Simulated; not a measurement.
{"formula": "CaScBO4", "space_group": "P2_1/m", "property": "spin–orbit splittings at the band edges", "method": {"name": "r²SCAN with spin–orbit coupling", "program": "dft", "known_error": "In our tests on 11 semiconductors with no atom heavier than tellurium, r²SCAN's split-off energies were typically 5% under the measured ones (in Carrier and Wei, arXiv:cond-mat/0403409), while its gaps are usually too narrow, and its spin splittings have had only one test against measurement (Sakano et al., arXiv:1205.3005)."}, "notes": ["The bands, and so the gap, were made self-consistent with spin–orbit coupling, with no atom moved.", "The crystal has an inversion, which with time reversal keeps every level twofold, so no band's spins are split.", "Coordinates of k are in the reciprocal axes of the conventional cell.", "The remaining notes are on the crystal's structure and ground state.", "The gap in r²SCAN is typically 20 to 30% too narrow, by our tests."], "values": {"r²SCAN_gap_without_the_coupling_eV": 4.11, "r²SCAN_gap_with_the_coupling_eV": 4.11, "valence_top_at": "Γ", "conduction_bottom_at": "zone-boundary point k = (0.5, 0, 0)", "valence_spin_splitting_meV": 0, "valence_spin_splitting_coefficient_α_eV_Å": 0, "conduction_spin_splitting_meV": 0, "conduction_spin_splitting_coefficient_α_eV_Å": 0}, "structure": {"cell": {"a": 4.837, "b": 5.055, "c": 6.23, "beta": 107.66}, "sites": [["Ca", "2e", 0.2092, 0.25, 0.4267], ["Sc", "2e", 0.2868, 0.25, 0.9574], ["B", "2e", 0.7339, 0.25, 0.8149], ["O", "2e", 0.9101, 0.25, 0.0542], ["O", "2e", 0.9231, 0.25, 0.6681], ["O", "4f", 0.4656, 0.5197, 0.2262]], "relaxed_in": "r²SCAN", "starting_structure": "a calculated one from the Alexandria database"}, "ground_state": {"method": "r²SCAN", "program": "dft", "energy_above_hull_meV_per_atom": 86, "magnetic_order": "none"}, "notes_on_the_results": {"notes": ["Without the coupling, neither edge is a threefold level that lies clear of the other bands, so no split-off energy is given.", "The remaining notes are on the crystal's structure and ground state.", "The crystal lies 86 meV per atom above another structure of this formula, a measured one (COD 7044319) in space group Pnma."]}, "run_times": {"this_property": ["r²SCAN+SOC single point with band energies (14 atoms, 60 k-points, with a search for the band edges over many further k-points): 36 s on 16 vCPUs (Intel Xeon)."]}}